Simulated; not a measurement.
{"formula": "Na3Gd(CO3)3", "space_group": "Ama2", "property": "effective masses", "method": {"name": "r²SCAN without spin–orbit coupling or phonons, as the bare bands' conductivity masses, averaged over each edge's carriers at 300 K", "program": "The DFT code and BoltzTraP2 26.3.1", "known_error": "We have no test on magnets or on bands as narrow as its electrons' and holes', whose masses depend strongly on the functional, and whose real carriers often hop as small polarons."}, "notes": ["A carrier's mass is the harmonic mean over directions.", "The distance to the next band is the least at one k-point, among the states within 0.1 eV of the edge.", "A density-of-states mass is that of one band with both spins which would hold as many carriers.", "Spin–orbit coupling on its heavy atoms can change the masses markedly.", "The moments are held in their order, which a real crystal may have lost at 300 K. Another order, even of nearly the same energy, can halve or double a heavy mass.", "Values are capped at 50 mₑ. A heavier mass is only rough, and the interpolation's noise can make it far too light.", "The calculated cell is nearly 2 copies of a smaller one. That folds the bands, so the next band can be the same one, brought from another wavevector.", "The remaining notes are on the crystal's structure and ground state.", "The gap in r²SCAN is typically 20 to 30% too narrow, by our tests.", "r²SCAN can choose the wrong magnetic order, or give one to a crystal that really has none."], "caution": "Some of these results are doubtful; see the notes after them.", "structure": {"cell": {"a": 9.917, "b": 10.948, "c": 7.088}, "sites": [["Na", "4a", 0, 0, 0], ["Na", "4b", 0.25, 0.0181, 0.3167], ["Na", "4b", 0.25, 0.2955, 0.4301], ["Gd", "4b", 0.25, 0.2279, 0.9291], ["C", "4b", 0.25, 0.0122, 0.702], ["C", "8c", 0.0013, 0.2947, 0.7563], ["O", "4b", 0.25, 0.0097, 0.8864], ["O", "4b", 0.25, 0.1169, 0.6215], ["O", "4b", 0.25, 0.4128, 0.108], ["O", "8c", 0.0119, 0.1935, 0.8447], ["O", "8c", 0.1093, 0.3589, 0.7303], ["O", "8c", 0.1134, 0.1662, 0.1982]], "relaxed_in": "r²SCAN", "starting_structure": "a measured one from the Crystallography Open Database"}, "values": {"electron_mass_mₑ": "over 50", "electron_masses_by_direction_mₑ": {"along b": "over 50", "along c": "over 50", "along a": "over 50"}, "electron_density_of_states_mass_mₑ": 38, "effective_density_of_conduction_states_at_300_K_per_cm3": 5.9e+21, "distance_to_the_next_conduction_band_of_its_spin_eV": 0.0, "distance_to_the_conduction_bottom_of_the_other_spin_eV": 1.09, "hole_mass_mₑ": 3.3, "hole_masses_by_direction_mₑ": {"along a": 1.7, "along c": 5.1, "along b": 7.1}, "hole_density_of_states_mass_mₑ": 2.3, "effective_density_of_valence_states_at_300_K_per_cm3": 8.5e+19, "distance_to_the_next_valence_band_of_its_spin_eV": 0.17, "distance_to_the_valence_top_of_the_other_spin_eV": 0.12}, "ground_state": {"method": "r²SCAN", "program": "dft", "energy_above_hull_meV_per_atom": 0, "magnetic_order": "ferromagnetic", "kind_of_order_is_decided_in_this_method": false}, "notes_on_the_results": {"notes": ["Electrons: 98 mₑ along b, 240 along c and 1000 along a, with a harmonic mean of 190. Their density-of-states mass, that of one band with both spins which would hold as many carriers as all their valleys do, is 38.1 mₑ. At the edge's own wavevector, the next band of its spin lies 0.01 eV higher. Among the states within 0.1 eV of the edge, that vertical distance falls to zero. The other spin's edge lies about 1.09 eV higher.", "The conduction bottom is probably gadolinium's empty 4f level, as it chiefly was in 161 of the 162 similar crystals with such heavy electrons whose edges we analysed. The electrons' masses then depend strongly on where that level falls, and in one repeat a second code's was nearly three times as heavy.", "The remaining notes are on the crystal's structure and ground state.", "The magnetic order is undecided, since the lowest states are too close to rank with confidence.", "The gap depends on the order: in r²SCAN and on the same k-points, another state, with opposed spins and no net moment, has a gap that is 0.06 eV wider."]}, "run_times": {"this_property": ["r²SCAN single point with band energies, 5 runs (32 atoms, 108 k-points, spin-polarised): from 42 s (bands at 32 k-points) to 3.5 min (bands at 175 k-points) on 16 vCPUs (AMD EPYC), summing to 12 min.", "BoltzTraP2, band interpolation and Boltzmann transport (32 atoms, 23 bands, 290 irreducible k-points): 11 s on 4 vCPUs (AMD EPYC).", "Together these used 3.2 vCPU-hours."]}}